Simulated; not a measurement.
{"formula": "AgUVO6", "space_group": "P2_1/c", "property": "relaxed structure and formation energy", "method": {"name": "r²SCAN", "program": "dft", "known_error": "On compounds of Pa to Cm in our tests, with or without rVV10, it missed over 50 measured formation enthalpies by 0.07 to 0.08 eV per atom and 147 volumes by 2.2% on average. Its competing phases and elements may have used any of our builds. Put on one zero, their energies agreed within 0.13 meV per atom in nine of ten, but about one magnetic run in fifty ended in another state."}, "notes": ["The values with spin–orbit coupling rest on a further run, with no atom moved. All the others leave it out. With Pa to Cm we haven't tested the coupling's effect on the formation energy against measurement, and it can differ much between functionals and between programs.", "The hull is built from a list of measured and predicted phases of these elements, in the same method. Most of those were relaxed by a learned potential and then loosely by DFT, which in a few left the potential's cell as it was.", "In our tests the cohesive energies of 22 transition metals missed by 0.4 eV per atom on average, and a compound carries its elements' errors in proportion.", "In our tests the cohesive energies of Th to Cm missed by up to 1 eV per atom.", "A label such as O1 counts that element's sites, in the structure's order.", "The formation energy is relative to fcc Ag, α-U, bcc V and O₂ molecules.", "Our list of phases has no other structure of this formula, so none was compared.", "Uranium has no stable isotope, so this crystal is radioactive.", "Where empty 5f levels set the gap, that in r²SCAN can be far narrower than a hybrid functional's, and we haven't tested it against measurement.", "With spin–orbit coupling a gap in r²SCAN is usually too narrow, so it needn't be nearer the real one than the gap without."], "caution": "Some of these results are doubtful; see the notes after them.", "values": {"formation_energy_eV_per_atom": -2.48, "energy_above_hull_meV_per_atom": 0, "cohesive_energy_eV_per_atom": 5.82, "band_gap_eV": 1.85, "gap_is_direct": true, "least_direct_gap_eV": 1.85, "density_g_per_cm3": 6.23, "volume_Å3_per_atom": 14.59, "magnetic_order": "none", "formation_energy_with_spin_orbit_eV_per_atom": -2.494, "band_gap_with_spin_orbit_eV": 1.58, "least_direct_gap_with_spin_orbit_eV": 1.58, "dimensions_of_bonding": 3, "is_polar": false, "nearest_neighbours_Å": {"V–O": 1.61, "U–O": 1.81, "Ag–O": 2.25}, "neighbours": {"Ag": "6 O at 2.25 to 2.94 Å [1 more O at 3.40 Å]", "U": "7 O (2 at 1.81 to 1.82 and 5 at 2.31 to 2.40 Å, the nearest two 178° apart) [distorted UO₇ pentagonal bipyramid]", "V": "5 O at 1.61 to 1.95 Å [VO₅ square pyramid]", "O1": "1 V at 1.61 Å and 1 Ag at 2.25 Å (V–O–Ag 128°)", "O2": "1 U at 1.81 Å and 1 Ag at 2.39 Å", "O3": "1 U at 1.82 Å and 2 Ag at 2.36 and 2.83 Å", "O4": "1 V at 1.84 Å, 2 U at 2.36 and 2.40 Å and 1 Ag at 2.66 Å", "O5": "2 V at 1.89 and 1.95 Å (104° apart), 1 U at 2.31 Å and 1 Ag at 2.94 Å", "O6": "1 V at 1.78 Å and 2 U at 2.31 and 2.35 Å"}, "shortest_distances_of_other_pairs_Å": {"V–V": 3.02, "U–V": 3.3, "Ag–V": 3.49, "Ag–U": 3.67, "U–U": 3.87}, "lowest_mixture_of_other_formulas": [{"formula": "Ag3U7V5O35", "space_group": "Pm", "share_of_atoms": 0.794, "formation_energy_eV_per_atom": -2.735, "structure_is_from": "the Materials Project"}, {"formula": "Ag3VO4", "space_group": "C2/c", "share_of_atoms": 0.127, "formation_energy_eV_per_atom": -1.264, "structure_is_from": "the Materials Project"}, {"formula": "AgVO3", "space_group": "Cm", "share_of_atoms": 0.079, "formation_energy_eV_per_atom": -1.854, "structure_is_from": "the Materials Project"}], "energy_above_that_mixture_meV_per_atom": -1}, "measured": ["Measured at an unlisted temperature: a = 5.895 Å, b = 8.354 Å, c = 10.414 Å and β = 100.56° (Advanced Materials Research 1, 511, 1994; COD 1004114). The relaxed volume is 4.2% larger. In the measured cell, the relaxed fractional coordinates put the farthest atom 0.31 Å from its measured place.", "Measured: volume 14.01 Å³/atom (diffraction)."], "structure": {"cell": {"a": 6.083, "b": 8.304, "c": 10.442, "beta": 95.39}, "sites": [["Ag", "4e", 0.0228, 0.2161, 0.3206], ["U", "4e", 0.4885, 0.0197, 0.1839], ["V", "4e", 0.3686, 0.6494, 0.9617], ["O", "4e", 0.1166, 0.6398, 0.9964], ["O", "4e", 0.2053, 0.0869, 0.1557], ["O", "4e", 0.2274, 0.0491, 0.7832], ["O", "4e", 0.3745, 0.71, 0.7924], ["O", "4e", 0.4501, 0.0615, 0.3989], ["O", "4e", 0.4539, 0.6525, 0.5089]], "relaxed_in": "r²SCAN", "before_relaxation": {"source": "a measured one from the Crystallography Open Database", "space_group": "P2_1/c", "cell": {"a": 5.895, "b": 8.354, "c": 10.414, "beta": 100.56}, "sites": [["Ag", "4e", 0.0405, 0.2234, 0.336], ["U", "4e", 0.4822, 0.0214, 0.1823], ["V", "4e", 0.3649, 0.65, 0.9592], ["O", "4e", 0.094, 0.645, 0.967], ["O", "4e", 0.163, 0.081, 0.143], ["O", "4e", 0.222, 0.041, 0.774], ["O", "4e", 0.357, 0.713, 0.796], ["O", "4e", 0.41, 0.064, 0.401], ["O", "4e", 0.444, 0.648, 0.49]]}}, "notes_on_the_results": {"notes": ["DFT reaches this structure both by itself and after a learned potential has taken the relaxation's first steps. No distortion of lower symmetry was looked for, except any that an order of spins or orbitals brings, so the crystal may be unstable against one.", "Through its 6 O, Ag shares edges with 2 U, and corners with 2 Ag (Ag–O–Ag 116°), 2 U and 4 V. Through its 7 O, U shares edges with 2 Ag, 1 U and 2 V, and corners with 2 Ag, 2 U and 2 V. Through its 5 O, V shares edges with 2 U and 1 V, and corners with 4 Ag and 2 U.", "The relaxed crystal is itself among the listed phases, one from the Materials Project, and the Materials Project or the COD lists a sample in its space group.", "No moments survive from a start with parallel spins.", "The band gap is direct, at Γ.", "Its band edges weren't searched for again with spin–orbit coupling, so its gap with that may be too wide."]}, "run_times": {"relaxation_and_ground_state": ["The learned potential PET-OMat, first guess at the structure, which DFT may not use (36 atoms): 17 s on 4 vCPUs (AMD EPYC).", "r²SCAN single point, 3 runs (36 atoms): from 16 s (24 k-points, spin-polarised) to 24 s (72 k-points) on 16 vCPUs (AMD EPYC), summing to 59 s.", "r²SCAN single point (36 atoms, 12 k-points): 19 s on 4 vCPUs (Intel Xeon).", "r²SCAN relaxation, 4 runs (36 atoms): from 21 s (12 k-points, 2 steps) to 5.5 min (18 k-points, 28 steps) on 16 vCPUs (AMD EPYC), summing to 7.7 min.", "r²SCAN single point with band energies, 2 runs (36 atoms, 24 k-points): 10 s (bands at 6 k-points) and 24 s (bands at 74 k-points) on 16 vCPUs (AMD EPYC).", "r²SCAN+SOC single point with band energies (36 atoms, 12 k-points, bands at 13 k-points): 35 s on 16 vCPUs (AMD EPYC).", "Together these used 2.7 vCPU-hours."]}}